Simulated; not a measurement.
{"formula": "Ca3TaAs3O", "space_group": "Pnma", "property": "electric field gradients and quadrupole couplings", "method": {"name": "r²SCAN", "program": "dft", "known_error": "In our tests on 74 crystals, 83 quadrupole couplings of various elements lay typically 10% from the measured ones, and within 25% four times in five, though small ones can be far off."}, "notes": ["The gradients are for atoms at rest. Vzz is the tensor's principal value of largest size. A coupling is the size of eQVzz/h, for the isotope's tabulated quadrupole moment Q (Stone, IAEA, INDC(NDS)-0833, 2021). A site's number counts its element's sites in the structure's order.", "Spin–orbit coupling is left out, which can move the gradients at and beside Ta. In our tests it moved some heavy elements' by next to nothing, and Bi's in Bi₂Se₃ by over half.", "The remaining notes are on the crystal's structure and ground state.", "The gap in r²SCAN is typically 20 to 30% too narrow, by our tests."], "caution": "Some of these results are doubtful; see the notes after them.", "values": {"sites": {"Ca1": {"Vzz_1e21_V_per_m2": -1.71, "asymmetry": 0.08, "isotope": "43Ca", "quadrupole_coupling_size_MHz": 1.68, "highest_NQR_line_MHz": 0.361}, "Ca2": {"Vzz_1e21_V_per_m2": -1.79, "asymmetry": 0.85, "isotope": "43Ca", "quadrupole_coupling_size_MHz": 1.77, "highest_NQR_line_MHz": 0.35}, "Ta": {"Vzz_1e21_V_per_m2": -11.9, "asymmetry": 0.88, "isotope": "181Ta", "quadrupole_coupling_size_MHz": 910, "highest_NQR_line_MHz": 179}, "As1": {"Vzz_1e21_V_per_m2": -6.71, "asymmetry": 0.23, "Vzz_axis": "towards a neighbouring Ta", "isotope": "75As", "quadrupole_coupling_size_MHz": 50.4, "highest_NQR_line_MHz": 25.4}, "As2": {"Vzz_1e21_V_per_m2": -7.7, "asymmetry": 0.32, "Vzz_axis": "towards a neighbouring Ta", "isotope": "75As", "quadrupole_coupling_size_MHz": 57.9, "highest_NQR_line_MHz": 29.5}, "O": {"Vzz_1e21_V_per_m2": 0.136, "asymmetry": 0.96, "isotope": "17O", "quadrupole_coupling_size_MHz": 0.084, "highest_NQR_line_MHz": 0.022}}}, "structure": {"cell": {"a": 6.108, "b": 10.306, "c": 12.439}, "sites": [["Ca", "4c", 0.233, 0.25, 0.127], ["Ca", "8d", 0.249, 0.5421, 0.3747], ["Ta", "4c", 0.1548, 0.25, 0.5506], ["As", "4c", 0.2395, 0.25, 0.3602], ["As", "8d", 0.2378, 0.5415, 0.1282], ["O", "4c", 0.3467, 0.25, 0.9442]], "relaxed_in": "r²SCAN", "starting_structure": "a guess, made by putting other elements into another crystal's structure, and relaxing or resizing it with learned potentials"}, "ground_state": {"method": "r²SCAN", "program": "dft", "energy_above_hull_meV_per_atom": 0, "magnetic_order": "none"}, "notes_on_the_results": {"notes": ["By Löwdin's projections, As1's p orbital along the axis of Vzz holds 1.34 electrons, and the two across it 1.38 each on average; As2's p orbital along the axis of Vzz holds 1.36 electrons, and the two across it 1.40 each on average. These counts move charge from anions to cations, so they compare only between sites with like neighbours, and to about 0.03 electron. In our tests an imbalance of under 0.2 electron followed the gradient poorly.", "Where the asymmetry is near 1, Vzz's sign and axis say little."]}, "run_times": {"this_property": ["r²SCAN single point with electric field gradients (32 atoms, 48 k-points): 21 s on 16 vCPUs (AMD EPYC).", "r²SCAN single point (32 atoms, 48 k-points): 46 s on 16 vCPUs (AMD EPYC).", "Together these used 18 vCPU-minutes."]}}